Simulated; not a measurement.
{"formula": "Na2CaGeCl6", "space_group": "R3", "property": "effective masses", "method": {"name": "r²SCAN+rVV10 without spin–orbit coupling or phonons, as the bare bands' conductivity masses, averaged over each edge's carriers at 300 K", "program": "The DFT code and BoltzTraP2 26.3.1", "known_error": "We have no test on bands as narrow as its holes', whose masses depend strongly on the functional, and whose real carriers often hop as small polarons, while in our tests the electrons' masses of 12 semiconductors were 8% off HSE06's."}, "notes": ["A carrier's mass is the harmonic mean over directions.", "The distance to the next band is the least at one k-point, among the states within 0.1 eV of the edge.", "Coordinates of k are in the reciprocal axes of the conventional cell.", "The remaining notes are on the crystal's structure and ground state.", "The gap of a halide in r²SCAN+rVV10 is typically 25 to 35% too narrow, by our tests."], "caution": "Some of these results are doubtful; see the notes after them.", "structure": {"cell": {"a": 6.878, "c": 18.422}, "sites": [["Na", "3a", 0, 0, 0], ["Na", "3a", 0, 0, 0.4989], ["Ca", "3a", 0, 0, 0.1985], ["Ge", "3a", 0, 0, 0.6968], ["Cl", "9b", 0.0335, 0.3502, 0.7693], ["Cl", "9b", 0.0365, 0.6776, 0.2709]], "relaxed_in": "r²SCAN+rVV10", "starting_structure": "a calculated one from the Alexandria database"}, "values": {"electron_mass_mₑ": 2.5, "electron_masses_by_direction_mₑ": {"in the ab plane": 3.0, "along c": 1.8}, "electron_density_of_states_mass_mₑ": 9.4, "effective_density_of_conduction_states_at_300_K_per_cm3": 7.3e+20, "conduction_bottom_at": "near k = (0.34, 0.11, 0.37)", "distance_to_the_next_conduction_band_eV": 0.02, "hole_mass_mₑ": 4.9, "hole_masses_by_direction_mₑ": {"in the ab plane": 4.3, "along c": 6.7}, "hole_density_of_states_mass_mₑ": 4.5, "effective_density_of_valence_states_at_300_K_per_cm3": 2.4e+20, "valence_top_at": "zone-boundary point k = (0, 0, 1.5)", "distance_to_the_next_valence_band_eV": 1.19}, "ground_state": {"method": "r²SCAN+rVV10", "program": "dft", "energy_above_hull_meV_per_atom": 40, "magnetic_order": "none"}, "notes_on_the_results": {"notes": ["HSE06 puts the conduction bottom at zone-boundary point k = (0, 0, 1.5), so the electrons' masses may differ from these."]}, "run_times": {"this_property": ["r²SCAN+rVV10 single point with band energies, 2 runs (10 atoms, 50 k-points): 10 s (bands at 1 k-point) and 16 s (bands at 40 k-points) on 4 vCPUs (Intel Xeon).", "r²SCAN+rVV10 single point with band energies, 4 runs (10 atoms, 50 k-points): from 14 s (bands at 268 k-points) to 25 s (bands at 320 k-points) on 16 vCPUs (Intel Xeon), summing to 75 s.", "BoltzTraP2, band interpolation and Boltzmann transport (10 atoms, 4 bands, 552 irreducible k-points): 8 s on 4 vCPUs (AMD EPYC).", "Together these used 22 vCPU-minutes."]}}